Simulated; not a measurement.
{"series": "Layers of MoO3*, on the faces of conductors", "what_changes": "the face", "about": "These values are gathered from the members' own records, and the series may have further members that aren't given here. A pair of members is compared in the methods that have both. The methods disagree on it if two put it in opposite orders, each by more than any stated margin, and it's otherwise too close to tell if one is within that margin. Signs are counted likewise. A percentage is null where the mean size is within the margin. Agreement between methods doesn't show that they're right.", "quantities": [{"quantity": "the rise in the mean energy of a copy from a lone one to 3 a nm², with the layer's energy taken as linear between the calculated counts, in eV", "methods_and_checks": ["Plane-wave PAW DFT. rev-vdW-DF2 made the structures and vibrations, from starts that learned potentials proposed, and r²SCAN+rVV10, optB88-vdW and RPBE are single points on those structures. optB88-vdW is close kin to rev-vdW-DF2, so their agreement shows little. RPBE has no dispersion, so it binds large fragments too weakly, to the slab and to each other. A star marks what is adsorbed. Energies are electronic, with no zero-point energy unless they say so. PET-MAD ran with D3 dispersion. Each layer is the lowest that was found with every copy whole and touching the slab, and with no atom of the slab over about 1.8 Å from its site. It has to repeat with the cell, so an order that doesn't fit is missed. Copies may not come within bonding distance, of about 1.25 single bonds, except by metal, Si or B atoms, or as bare P. Nothing here tests a layer against breaking up, or against a compound of the film. Against the 7 densest layers seen in vacuum on Ru and Rh, the mean absolute error was 0.10 of a layer (17% of the mean size) in rev-vdW-DF2, 0.14 (23%) in r²SCAN+rVV10, 0.10 (17%) in optB88-vdW and 0.08 (14%) in RPBE. Ours end where one more molecule binds by under 30 kT, partly at assumed temperatures, and Cl's and Br's were 56% and 31% too dense in rev-vdW-DF2, though slow sticking may limit the measured ones. Against 2 measured falls of binding with coverage on Ru, the mean absolute error was 0.18 eV (41% of the mean size) in rev-vdW-DF2, 0.15 (34%) in r²SCAN+rVV10, 0.18 (40%) in optB88-vdW and 0.07 (16%) in RPBE. So rev-vdW-DF2 met our pass mark (20% in the layers, and 0.2 eV and 50% in the falls). No measured case was of a large ligand, or on Mo or a compound."], "members": [{"member": "Mo(111)", "rev-vdW-DF2": 0.38, "r²SCAN+rVV10": 0.33, "optB88-vdW": 0.52, "RPBE": 0.88}, {"member": "Mo(321)", "rev-vdW-DF2": -0.09, "r²SCAN+rVV10": -0.16, "optB88-vdW": -0.03, "RPBE": 0.21}], "agreement": {"margin": 0.03, "all methods but RPBE": {"on_each_member's_sign": {"agree": 1, "disagree": 0, "too_close_to_tell": 1}, "on_each_pair's_order": {"agree": 1, "disagree": 0}}, "all methods": {"on_each_member's_sign": {"agree": 1, "disagree": 1}, "on_each_pair's_order": {"agree": 1, "disagree": 0}}, "r²SCAN+rVV10 against rev-vdW-DF2": {"on_each_member's_sign": {"agree": 2, "disagree": 0}, "on_each_pair's_order": {"agree": 1, "disagree": 0}, "mean_difference": -0.06, "mean_absolute_difference_as_percent_of_the_mean_size": 25.5, "mean_absolute_difference_in_changes_between_members_as_percent_of_their_mean_size": 4.3}, "optB88-vdW against rev-vdW-DF2": {"on_each_member's_sign": {"agree": 1, "disagree": 0, "too_close_to_tell": 1}, "on_each_pair's_order": {"agree": 1, "disagree": 0}, "mean_difference": 0.1, "mean_absolute_difference_as_percent_of_the_mean_size": 42.6, "mean_absolute_difference_in_changes_between_members_as_percent_of_their_mean_size": 17.0}, "RPBE against rev-vdW-DF2": {"on_each_member's_sign": {"agree": 1, "disagree": 1}, "on_each_pair's_order": {"agree": 1, "disagree": 0}, "mean_difference": 0.4, "mean_absolute_difference_as_percent_of_the_mean_size": 170.2, "mean_absolute_difference_in_changes_between_members_as_percent_of_their_mean_size": 42.6}}}]}